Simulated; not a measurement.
{"formula": "MgMoTeO6", "space_group": "P2_12_12", "property": "effective masses", "method": {"name": "r²SCAN+rVV10 without spin–orbit coupling or phonons, as the bare bands' conductivity masses, averaged over each edge's carriers at 300 K", "program": "The DFT code and BoltzTraP2 26.3.1"}, "notes": ["The layers lie in the ab plane.", "A carrier's mass is the harmonic mean over directions.", "The distance to the next band is the least at one k-point, among the states within 0.1 eV of the edge.", "Spin–orbit coupling on its heavy atoms can change the masses markedly.", "Coordinates of k are in the reciprocal axes of the conventional cell.", "The remaining notes are on the crystal's structure and ground state.", "In a wide-gap oxide of Ti, V, Nb, Ta, Mo or W, the gap in r²SCAN+rVV10 is typically 0 to 15% below the measured edge of absorption, by our tests."], "caution": "Some of these results are doubtful; see the notes after them.", "values": {"electron_mass_mₑ": 1.8, "electron_masses_by_direction_mₑ": {"along a": 0.98, "along b": 1.5, "along c": 25}, "electron_mass_within_layers_mₑ": 1.2, "electron_density_of_states_mass_mₑ": 3.8, "effective_density_of_conduction_states_at_300_K_per_cm3": 1.9e+20, "conduction_bottom_at": "near k = (0.47, 0.02, 0.5)", "distance_to_the_next_conduction_band_eV": 0.0, "hole_mass_mₑ": 4.5, "hole_masses_by_direction_mₑ": {"along c": 3.0, "along b": 5.5, "along a": 7.0}, "hole_mass_within_layers_mₑ": 6.1, "hole_density_of_states_mass_mₑ": 11, "effective_density_of_valence_states_at_300_K_per_cm3": 9.6e+20, "valence_top_at": "near k = (0.36, 0.38, 0.5)", "distance_to_the_next_valence_band_eV": 0.0}, "structure": {"cell": {"a": 5.019, "b": 5.255, "c": 8.816}, "sites": [["Mg", "2a", 0, 0, 0.0317], ["Mo", "2b", 0, 0.5, 0.6889], ["Te", "2b", 0, 0.5, 0.2465], ["O", "4c", 0.1492, 0.2831, 0.5721], ["O", "4c", 0.2233, 0.671, 0.1065], ["O", "4c", 0.2346, 0.1733, 0.2067]], "relaxed_in": "r²SCAN+rVV10", "starting_structure": "a measured one from the Crystallography Open Database"}, "ground_state": {"method": "r²SCAN+rVV10", "program": "dft", "energy_above_hull_meV_per_atom": 11, "magnetic_order": "none"}, "notes_on_the_results": {"on_the_method": {"known_error": "We have no test on bands as narrow as its holes', whose masses depend strongly on the functional, and whose real carriers often hop as small polarons, while in our tests the electrons' masses of 12 semiconductors were 8% off HSE06's."}}, "run_times": {"this_property": ["r²SCAN+rVV10 single point with band energies, 6 runs (18 atoms, 48 k-points): from 11 s (bands at 50 k-points) to 57 s (bands at 320 k-points) on 16 vCPUs, summing to 3.6 min.", "r²SCAN+rVV10 single point with band energies (18 atoms, 48 k-points, bands at 2 k-points): 30 s on 4 vCPUs (Intel Xeon).", "BoltzTraP2, band interpolation and Boltzmann transport (18 atoms, 4 bands, 773 irreducible k-points): 26 s on 4 vCPUs (AMD EPYC).", "Together these used 61 vCPU-minutes."]}}